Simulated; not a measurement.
{"material": "amorphous Hf₀.₉La₀.₁O₁.₉₅ on Si", "family": "amorphous insulators on silicon, germanium and other cubic channels", "design": {"channel": "Si", "host": "Hf", "guest": "La", "share": 0.1, "nitrogen": 0}, "what": "one cell of amorphous Hf₀.₉La₀.₁O₁.₉₅", "formula": "Hf32La4O70", "method": "Quenched from the melt with the learned potential PET-MAD, which also gave the vibrations, and relaxed with its cell in r²SCAN (our DFT code). The gap with vibrations is from one snapshot, so its difference from the gap at rest is noisy. A gap is at Γ. It passes over one filled level for every 20 anions, and up to as many empty ones that are spread over fewer than ten atoms. The optical permittivity is from r²SCAN in VASP.", "check_against_measurements": {"summary": "This method failed its check, against internal photoemission from one group on 12 channels and photoemission from seven groups on silicon. Between channels, a change in the insulator's conduction edge over the channel's valence edge was 0.68 eV off (root mean square), where 0.5 was allowed and predicting no change gives 0.70. A change of insulator was 0.69 eV off for electrons, against 0.64, and 0.87 for holes, against 0.92. Without silica, both were about twice as far off as predicting no change. Against internal photoemission, the conduction edges of insulators other than silica lay 0.5 eV too low on silicon, on average, and 0.5 eV too high on germanium. Barriers for holes were 0.7 eV too high on average, and Al₂O₃'s and HfO₂'s on silicon 0.9 to 2.3 eV too high. Nine of the alloy channels weren't compared, SiGe among them. The channel's gap, which the barrier for electrons subtracts, is unchecked, as are the density, the permittivity and the bonds.", "properties": {}}, "caveats": ["By our own rule, a cell is partly crystallised if its cations' strongest Bragg peak is over half a perfect crystal's. Glassy ones have 0.15 to 0.4 of it, and some lie between.", "The hybrid's gaps of these glasses can miss those of real films by about 2 eV either way. Silica's is 9.9 eV against a measured 8.9 (Afanas'ev and Stesmans, 2000)."], "quench_ps": 13.8, "partly_crystallised": false, "density_g_cm3": 8.578, "optical_permittivity_zz": 4.169, "gap_ev": {"r2scan": 4.377, "hse06": 5.453, "dielectric_dependent_pbe0": 6.115, "dielectric_dependent_pbe0_with_vibrations": 5.936}, "cations": {"Hf": {"anions_around": 6.312, "median_bond_angstrom": 2.097}, "La": {"anions_around": 8.0, "median_bond_angstrom": 2.553}}, "largest_force_left_ev_angstrom": 0.019, "structure_from_learned_potential": {"lattice_angstrom": [[11.27, 0.0, 0.0], [0.0, 11.27, 0.0], [0.0, 0.0, 11.27]], "sites_fractional": [["Hf", 0.7565, 0.3214, 0.8842], ["Hf", 0.7717, 0.9588, 0.8839], ["Hf", 0.4442, 0.813, 0.8589], ["O", 0.6083, 0.9215, 0.5078], ["O", 0.2946, 0.4452, 0.0049], ["La", 0.4977, 0.5176, 0.4142], ["O", 0.1221, 0.0793, 0.266], ["Hf", 0.4625, 0.2267, 0.2935], ["O", 0.4681, 0.7197, 0.3602], ["O", 0.0588, 0.7977, 0.8027], ["O", 0.3186, 0.0989, 0.6615], ["O", 0.8934, 0.5009, 0.4062], ["O", 0.6882, 0.3608, 0.7341], ["La", 0.0112, 0.4196, 0.0658], ["O", 0.1603, 0.3351, 0.2021], ["O", 0.7384, 0.3251, 0.2232], ["O", 0.4993, 0.6877, 0.6982], ["O", 0.588, 0.3083, 0.3968], ["O", 0.4216, 0.1285, 0.4332], ["Hf", 0.6381, 0.8008, 0.6589], ["O", 0.1032, 0.012, 0.5001], ["Hf", 0.9782, 0.0963, 0.374], ["O", 0.8678, 0.0115, 0.4858], ["O", 0.1719, 0.7449, 0.9988], ["O", 0.7759, 0.4921, 0.9531], ["La", 0.1452, 0.4036, 0.4121], ["Hf", 0.8221, 0.5857, 0.572], ["Hf", 0.3283, 0.0728, 0.845], ["O", 0.2873, 0.8873, 0.8372], ["Hf", 0.1184, 0.913, 0.9322], ["Hf", 0.4927, 0.6965, 0.1631], ["O", 0.8995, 0.7144, 0.4743], ["O", 0.8703, 0.0583, 0.2306], ["O", 0.1397, 0.0527, 0.8156], ["O", 0.778, 0.132, 0.8192], ["O", 0.9323, 0.3387, 0.8382], ["Hf", 0.4589, 0.9879, 0.1059], ["O", 0.3744, 0.2631, 0.1281], ["O", 0.3483, 0.661, 0.8627], ["Hf", 0.9952, 0.1662, 0.8659], ["Hf", 0.4109, 0.5374, 0.7376], ["O", 0.5723, 0.1236, 0.1805], ["O", 0.0577, 0.9077, 0.1051], ["O", 0.6412, 0.8148, 0.8601], ["Hf", 0.6817, 0.4823, 0.1194], ["Hf", 0.8835, 0.8903, 0.1377], ["O", 0.1417, 0.2626, 0.7849], ["Hf", 0.7936, 0.3526, 0.3918], ["O", 0.2032, 0.2002, 0.4556], ["O", 0.6242, 0.6446, 0.0393], ["Hf", 0.8515, 0.6482, 0.301], ["O", 0.9698, 0.7351, 0.2048], ["O", 0.0814, 0.3343, 0.5859], ["O", 0.496, 0.4936, 0.1638], ["O", 0.7785, 0.9214, 0.7003], ["Hf", 0.7445, 0.6685, 0.9085], ["Hf", 0.7475, 0.1598, 0.1405], ["O", 0.3228, 0.6513, 0.1814], ["O", 0.5044, 0.4707, 0.8622], ["O", 0.2268, 0.5207, 0.7255], ["O", 0.4313, 0.8138, 0.0417], ["O", 0.3613, 0.3751, 0.3279], ["O", 0.5483, 0.8712, 0.2161], ["Hf", 0.6271, 0.8124, 0.3713], ["O", 0.6024, 0.1372, 0.6287], ["Hf", 0.2865, 0.7466, 0.4484], ["Hf", 0.1707, 0.6624, 0.838], ["O", 0.8523, 0.2284, 0.0186], ["O", 0.4811, 0.006, 0.9299], ["O", 0.8409, 0.7948, 0.982], ["O", 0.7788, 0.2433, 0.53], ["O", 0.8514, 0.5254, 0.1672], ["Hf", 0.149, 0.7341, 0.1731], ["O", 0.348, 0.0645, 0.2329], ["Hf", 0.2074, 0.17, 0.1352], ["Hf", 0.6073, 0.3132, 0.5908], ["O", 0.1266, 0.5544, 0.1961], ["Hf", 0.2558, 0.0367, 0.3911], ["O", 0.3977, 0.2322, 0.8647], ["Hf", 0.1437, 0.1664, 0.6275], ["O", 0.2897, 0.5703, 0.4395], ["O", 0.7588, 0.6677, 0.7269], ["O", 0.7815, 0.824, 0.2777], ["Hf", 0.2961, 0.4671, 0.1747], ["O", 0.0855, 0.2095, 0.0155], ["O", 0.6661, 0.6169, 0.2741], ["Hf", 0.4678, 0.0268, 0.5773], ["O", 0.2023, 0.8306, 0.3181], ["O", 0.4653, 0.4241, 0.6045], ["O", 0.2663, 0.0365, 0.0186], ["O", 0.6679, 0.6995, 0.5105], ["O", 0.968, 0.1252, 0.6771], ["O", 0.7367, 0.9957, 0.0548], ["O", 0.3546, 0.9146, 0.4844], ["Hf", 0.0694, 0.4243, 0.7431], ["O", 0.0667, 0.5339, 0.8993], ["O", 0.6276, 0.3232, 0.0197], ["Hf", 0.7962, 0.0939, 0.6258], ["O", 0.7005, 0.4612, 0.5148], ["O", 0.4979, 0.9146, 0.7118], ["O", 0.9625, 0.5384, 0.6595], ["La", 0.007, 0.8484, 0.6003], ["O", 0.9506, 0.2662, 0.3638], ["O", 0.9446, 0.9924, 0.917], ["Hf", 0.4444, 0.3504, 0.9759], ["O", 0.1793, 0.7533, 0.5824]]}, "structure_after_r2scan": {"lattice_angstrom": [[11.051, 0.021, -0.093], [0.021, 11.222, -0.233], [-0.093, -0.233, 11.537]], "sites_fractional": [["Hf", 0.749, 0.3193, 0.8835], ["Hf", 0.7684, 0.9626, 0.8796], ["Hf", 0.4469, 0.8115, 0.8569], ["O", 0.6128, 0.9211, 0.5156], ["O", 0.2795, 0.446, 0.0293], ["La", 0.5091, 0.5169, 0.4158], ["O", 0.122, 0.0887, 0.2696], ["Hf", 0.4662, 0.2198, 0.2977], ["O", 0.4692, 0.7161, 0.3653], ["O", 0.0622, 0.7975, 0.7948], ["O", 0.3198, 0.0966, 0.6695], ["O", 0.8915, 0.499, 0.4023], ["O", 0.679, 0.3639, 0.7378], ["La", 0.0223, 0.4258, 0.0595], ["O", 0.1588, 0.3418, 0.2132], ["O", 0.748, 0.3287, 0.2253], ["O", 0.5042, 0.6798, 0.707], ["O", 0.5985, 0.3046, 0.3967], ["O", 0.4327, 0.1237, 0.437], ["Hf", 0.6385, 0.7962, 0.6601], ["O", 0.1036, 0.0158, 0.4946], ["Hf", 0.9727, 0.087, 0.3712], ["O", 0.8638, 0.0058, 0.4826], ["O", 0.1692, 0.7482, 0.9934], ["O", 0.7767, 0.4903, 0.9542], ["La", 0.1422, 0.3913, 0.4198], ["Hf", 0.8267, 0.5887, 0.5689], ["Hf", 0.33, 0.0726, 0.8485], ["O", 0.2873, 0.8853, 0.8381], ["Hf", 0.1161, 0.9144, 0.931], ["Hf", 0.4953, 0.7014, 0.1592], ["O", 0.9005, 0.7176, 0.4741], ["O", 0.864, 0.0604, 0.2273], ["O", 0.1428, 0.0541, 0.8259], ["O", 0.7701, 0.1314, 0.8162], ["O", 0.9257, 0.3361, 0.8318], ["Hf", 0.4575, 0.9897, 0.1026], ["O", 0.3775, 0.2542, 0.1319], ["O", 0.349, 0.6589, 0.8623], ["Hf", 0.9952, 0.1672, 0.8656], ["Hf", 0.4131, 0.5303, 0.7426], ["O", 0.576, 0.123, 0.1793], ["O", 0.0501, 0.9112, 0.1001], ["O", 0.6443, 0.8134, 0.8583], ["Hf", 0.6874, 0.4852, 0.1197], ["Hf", 0.8736, 0.8889, 0.1377], ["O", 0.14, 0.2622, 0.7826], ["Hf", 0.7938, 0.3465, 0.3969], ["O", 0.2173, 0.2015, 0.467], ["O", 0.6293, 0.6453, 0.0409], ["Hf", 0.8557, 0.65, 0.3017], ["O", 0.9689, 0.7478, 0.213], ["O", 0.0697, 0.3254, 0.5877], ["O", 0.4917, 0.5004, 0.1633], ["O", 0.7807, 0.9168, 0.7], ["Hf", 0.7457, 0.6652, 0.9063], ["Hf", 0.7479, 0.1667, 0.1327], ["O", 0.3207, 0.6715, 0.1783], ["O", 0.4951, 0.4634, 0.8717], ["O", 0.2267, 0.5135, 0.7257], ["O", 0.4437, 0.8147, 0.036], ["O", 0.3717, 0.3708, 0.3296], ["O", 0.5364, 0.8728, 0.2272], ["Hf", 0.6256, 0.8145, 0.3764], ["O", 0.6011, 0.1379, 0.6325], ["Hf", 0.2857, 0.7467, 0.4242], ["Hf", 0.1687, 0.6601, 0.8376], ["O", 0.8538, 0.2281, 0.0112], ["O", 0.4859, 0.0062, 0.931], ["O", 0.8446, 0.7899, 0.9822], ["O", 0.7805, 0.2404, 0.5368], ["O", 0.8583, 0.5305, 0.1643], ["Hf", 0.1445, 0.7473, 0.1639], ["O", 0.3498, 0.0664, 0.237], ["Hf", 0.2081, 0.1734, 0.1394], ["Hf", 0.6085, 0.3111, 0.5919], ["O", 0.12, 0.5694, 0.1837], ["Hf", 0.2597, 0.0369, 0.3886], ["O", 0.3863, 0.2346, 0.8831], ["Hf", 0.1431, 0.165, 0.6264], ["O", 0.2764, 0.5677, 0.386], ["O", 0.7627, 0.6636, 0.7257], ["O", 0.7739, 0.824, 0.2759], ["Hf", 0.2914, 0.4852, 0.1986], ["O", 0.0917, 0.2129, 0.0146], ["O", 0.6692, 0.6148, 0.2748], ["Hf", 0.4659, 0.0237, 0.5811], ["O", 0.1989, 0.8461, 0.311], ["O", 0.464, 0.4267, 0.5993], ["O", 0.2717, 0.0321, 0.0251], ["O", 0.6655, 0.6962, 0.5097], ["O", 0.969, 0.1114, 0.6798], ["O", 0.7356, 0.996, 0.049], ["O", 0.3551, 0.9127, 0.4798], ["Hf", 0.0621, 0.4208, 0.7419], ["O", 0.0605, 0.5355, 0.8926], ["O", 0.6276, 0.3225, 0.0251], ["Hf", 0.7933, 0.0873, 0.6229], ["O", 0.7047, 0.4583, 0.5218], ["O", 0.4966, 0.9112, 0.7111], ["O", 0.9717, 0.5427, 0.6516], ["La", 0.0154, 0.8516, 0.5981], ["O", 0.9521, 0.2571, 0.3747], ["O", 0.9435, 0.9935, 0.9088], ["Hf", 0.4337, 0.3578, 0.9933], ["O", 0.1835, 0.7467, 0.5577]]}, "run_times": ["r²SCAN and HSE06 on the channel's crystal in our DFT code (8 atoms): 26 s on 16 vCPUs (Intel Xeon).", "melt, quench and vibrations of the glass with PET-MAD, 6 runs (106 atoms): 1,339 to 1,938 s each on 4 vCPUs (AMD EPYC).", "r²SCAN relaxation of the glass in our DFT code, 6 runs (106 atoms): 173 to 441 s each on 16 vCPUs (AMD EPYC, Intel Xeon).", "levels of the glass in our DFT code, once with HSE06 and twice with dielectric-dependent PBE0, 6 runs (106 atoms): 516 to 2,639 s each on 16 vCPUs (AMD EPYC, Intel Xeon).", "melt and quench of the insulator on the channel with PET-MAD, 10 runs (213 atoms): 608 to 1,658 s each on 16 vCPUs (AMD EPYC, Intel Xeon).", "r²SCAN relaxation of the stack in our DFT code, 10 runs (213 atoms): 136 to 218 s each on 16 vCPUs (AMD EPYC)."]}